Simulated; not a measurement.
{"step": "AlH2F* → AlH2* + F*", "face": "Al₃Ta(110)", "about": "Part of a network of reactions for the thermal atomic layer deposition of Al3Ta on itself. The slab was cut from the crystal at rev-vdW-DF2's lattice (a = 3.846, c = 8.550 Å), and is 8.1 Å thick, with its lowest 57% of atoms held and Al outermost. In rev-vdW-DF2 it had the lowest surface energy of 23 endings of 9 low-index faces that aren't polar, each in its smallest cell, at chemical potentials midway between those of the film's equilibria with its two neighbouring solids. In rev-vdW-DF2's tests of this slab with Cl, CO and an adatom, a finer k-mesh than the energies' moved an energy of adsorption by up to 0.01 eV (0.7%), a wider cell (where the site was the same) by 0.01 eV (0.6%), and more held layers by 0.04 eV (2.3%), where the percentages are of those energies' mean size.", "method": "Plane-wave PAW DFT in our DFT code. rev-vdW-DF2 made the structures and vibrations, from starts that learned potentials proposed, and r²SCAN+rVV10, optB88-vdW and RPBE are single points on those structures. optB88-vdW is close kin to rev-vdW-DF2, so their agreement shows little, and RPBE has no dispersion, so it binds large fragments too weakly. A star marks what is adsorbed. Each fragment is alone in its cell on a clean face, where a film that grows is crowded and rough. Energies are electronic, with no zero-point energy unless they say so. The slab is Al66Ta18, with its lowest 48 atoms held, in a cell of 1.40 nm² by 25 Å, with a dipole correction. Its k-mesh is 2×2 shifted for structures and 3×3 for energies, which are extrapolated from a Gaussian smearing of 0.2 eV. Each energy had a search for lower electronic states. rev-vdW-DF2's also tested for a magnet, and the other methods have spin only where it found one. Wavenumbers are with the slab held still, so by the reduced mass the stretch of a bond to one of its atoms is too low, by up to about half where that atom is much the lighter. Reactants and products are each at their lowest found, and apart, from runs that aren't among those timed here. Free molecules and solids were relaxed in rev-vdW-DF2 too, in cells and meshes of their own, and each method has one cutoff for them and the slab. Atoms count as bonded within 1.22 times the sum of their covalent radii plus 0.1 Å, and hollows of different stacking aren't told apart.", "search": "The learned potential PET-MAD began 18 scans and 40 guesses with the bonds half made, and refined the lowest, which it also tried at 24 other places. Another learned potential climbed from 32 copies of the lowest tops. DFT tried 3 of the lowest paths, and a lower one may exist. Moves between sites and conformers are taken to be faster than the step. One calculator jumped between all these structures, which is the likely cause of any warning on its trajectory's energy.", "known_errors": ["Against 15 barriers of small molecules on Ru, Rh, Ir and NiAl, derived from measurements (three are those of functionals that match molecular beams, one of them RPBE), the mean absolute error was 0.41 eV (46% of the mean size) in rev-vdW-DF2, 0.50 (55%) in r²SCAN+rVV10, 0.35 (39%) in optB88-vdW and 0.16 (18%) in RPBE. On average rev-vdW-DF2 put the 7 from the gas 0.56 eV (77%) too low, the 5 splittings on the surface 0.29 eV (31%) too low and the 3 recombinations 0.28 eV (22%) too high. In rev-vdW-DF2, 29 differences between them of over 0.2 eV (0.87 on average) were 58% off, and 86% had the right sign. So rev-vdW-DF2 missed our pass mark (0.2 eV and 25%, with differences under 50% off and 85% right in sign). RPBE met it. Trends between faces are barely tested. No measured case had a halogen, a precursor or a large ligand, or was on Mo or a silicide.", "In all 26 whole reactions that were checked against tabulated enthalpies (of metal halides, carbonyls and RuO₄), all four methods put the way from the gaseous precursor to the film too far uphill, by a mean 1.6 to 1.9 eV a molecule (47% to 57% of the mean size). Their spread doesn't show this error, and how it's shared among the steps is unknown.", "A random 162 steps were searched again on PET-MAD alone, about three times as hard and from another seed. In rev-vdW-DF2 its top was over 0.1 eV lower (about 14% of a typical barrier) in 24, and that much higher in 11. Only 10 of the lower ones were converged saddles that lead to the products, and those were at most 0.5 eV lower.", "As a test of the program alone, VASP made r²SCAN+rVV10 single points on the same structures for 1099 steps of smaller fragments without spin. Its barriers differed from our DFT code's by a mean 0.004 eV (0.6% of their mean size), and by at most 0.03."], "outcome": "The top is a saddle that was converged on DFT's forces, with a negative curvature along its mode. DFT relaxations from its two sides gave the structures before and after it. Those could stop at 0.05 eV/Å, so either may be a shelf and no true minimum.", "top_above_the_reactants_eV": {"rev-vdW-DF2": 0.61, "r²SCAN+rVV10": 0.71, "optB88-vdW": 0.63, "RPBE": 0.59, "range": "0.12 eV, 19% of their mean size (0.10 eV without RPBE)"}, "top_above_the_free_molecule_eV": {"rev-vdW-DF2": -1.42, "r²SCAN+rVV10": -1.62, "optB88-vdW": -1.37, "RPBE": -0.98, "range": "0.64 eV, 47% of their mean size (0.25 eV without RPBE)", "signs": "agree"}, "reaction_energy_eV": {"rev-vdW-DF2": 0.64, "r²SCAN+rVV10": 0.73, "optB88-vdW": 0.66, "RPBE": 0.61, "range": "0.12 eV, 18% of their mean size (0.09 eV without RPBE)", "signs": "agree"}, "rates": {"about": "By transition-state theory, at kT/h over the highest in free energy of the top and the two sides, with no tunnelling, diffusion or count of equivalent paths. Where two fragments meet, a constant is per site, and is to be multiplied by both coverages. The adsorbate's atoms vibrate harmonically on a rigid slab, with imaginary modes and those under 50 cm⁻¹ raised to that, which understates the entropy of what is loosely bound.", "°C": [200, 300, 400], "forward": {"rev-vdW-DF2_zero_point_change_to_the_top_eV": -0.03, "rev-vdW-DF2_prefactor_over_the_top_at_300_°C_per_s": "8.1e+12", "log10_rate_constant_per_s": {"rev-vdW-DF2": [6.7, 7.8, 8.6], "r²SCAN+rVV10": [5.6, 6.9, 7.9], "optB88-vdW": [6.5, 7.7, 8.5], "RPBE": [6.9, 7.9, 8.7], "range": [1.3, 1.0, 0.8], "range_without_RPBE": [1.1, 0.9, 0.7]}}, "backward": {"rev-vdW-DF2_zero_point_change_to_the_top_eV": 0.0, "rev-vdW-DF2_prefactor_over_the_top_at_300_°C_per_s": "3.5e+12", "log10_rate_constant_per_s": {"rev-vdW-DF2": [12.9, 12.9, 12.8], "r²SCAN+rVV10": [12.8, 12.7, 12.7], "optB88-vdW": [13.0, 12.9, 12.9], "RPBE": [12.8, 12.7, 12.7], "range": [0.2, 0.2, 0.2], "range_without_RPBE": [0.2, 0.2, 0.2]}}, "from_the_gas": {"about": "Of an ideal gas that is trapped at every collision, and then either leaves or takes this step, on 15 sites a nm².", "collisions_per_site_and_s_at_10_Pa": [12000.0, 11000.0, 9800.0], "log10_chance_per_collision": {"rev-vdW-DF2": [0.0, 0.0, 0.0], "r²SCAN+rVV10": [0.0, 0.0, 0.0], "optB88-vdW": [0.0, 0.0, 0.0], "RPBE": [0.0, 0.0, 0.0], "range": [0.0, 0.0, 0.0], "range_without_RPBE": [0.0, 0.0, 0.0]}}}, "in_rev-vdW-DF2": {"apart": {"AlH2F*": "Al to 3 Al and 1 Ta; F to 1 Al; H to 1 Al", "AlH2*": "Al to 3 Al and 1 Ta; H to 1 Al", "F*": "F to 2 Al"}, "along_the_path": {"before": {"eV_against_the_top_on_the_structures_mesh": -0.6, "parting_Al1–F2_Å": 1.86, "bonded": "Al to 3 Al and 1 Ta; F to 1 Al; H to 1 Al"}, "top": {"eV_against_the_top_on_the_structures_mesh": 0.0, "parting_Al1–F2_Å": 2.71, "bonded": "Al to 4 Al and 1 Ta; F to 2 Al; H to 1 Al"}, "after": {"eV_against_the_top_on_the_structures_mesh": -0.09, "parting_Al1–F2_Å": 2.94, "bonded": "Al to 3 Al and 1 Ta; F to 2 Al; H to 1 Al"}}, "at_the_top": {"bonds_to_the_slab_Å": {"Al1–Al(s)": [2.65, 2.8, 3.12, 3.16], "Al1–Ta(s)": [2.67], "F2–Al(s)": [1.79, 2.39], "H4–Al(s)": [1.75]}, "own_bonds_Å": {"Al1–H3": 1.59, "Al1–H4": 1.82}, "bader_charge_e": -1.21, "bader_charges_e": {"Al1": 1.28, "F2": -0.95, "H3": -0.68, "H4": -0.86}, "work_function_eV": {"clean": 4.01, "with_it": 4.35}, "d_band_centre_of_the_bonded_atoms_when_clean_eV": 0.47, "largest_move_of_a_slab_atom_Å": 0.15, "wavenumbers_cm-1": "107i 123 132 191 273 357 436 478 514 1100 1313 1856", "structure_Å": "Al1 0.00 0.00 1.39; F2 0.33 -2.69 1.58; H3 -0.63 -0.17 2.85; H4 1.23 1.29 1.76; Ta(s) -0.09 -0.31 -1.26; Al(s) 1.34 -2.51 0.11; Al(s) -1.47 1.90 -0.04; Al(s) -1.45 -2.44 0.00; Al(s) 1.34 1.90 0.13"}}, "notes": ["No barrier was sought between the gas and its adsorbed state.", "In rev-vdW-DF2, optB88-vdW the top lies below the reactants or the products, so the barrier is only the rise to the higher of those."], "run_times": ["a search for a fragment's poses with the learned potential PET-MAD (88 atoms): 151 s on 16 vCPUs (AMD EPYC).", "a search for a step's saddles with the learned potential PET-MAD (88 atoms): 485 s on 16 vCPUs (AMD EPYC).", "rev-vdW-DF2 search for a saddle and its ends in our DFT code, with the learned potential PET-MAD choosing the steps (88 atoms): 1,020 s on 16 vCPUs (Intel Xeon).", "rev-vdW-DF2 relaxation of a slab in our DFT code (84 atoms): 35 s on 16 vCPUs (AMD EPYC).", "rev-vdW-DF2 single point on a slab in our DFT code, with a search for lower electronic states, 3 runs (84 to 88 atoms): 18 to 392 s each on 16 vCPUs (AMD EPYC).", "r²SCAN+rVV10 single point on a slab in our DFT code, with a search for lower electronic states, 2 runs (84 to 88 atoms): 126 to 180 s each on 16 vCPUs (AMD EPYC, Intel Xeon).", "optB88-vdW single point on a slab in our DFT code, with a search for lower electronic states, 2 runs (84 to 88 atoms): 29 to 137 s each on 16 vCPUs (AMD EPYC, Intel Xeon).", "RPBE single point on a slab in our DFT code, with a search for lower electronic states, 2 runs (84 to 88 atoms): 28 to 35 s each on 16 vCPUs (AMD EPYC).", "searches for saddles and their ends with a learned potential, and not DFT (88 atoms): 6 s on one shared H100.", "rev-vdW-DF2 force constants of an adsorbate by finite differences in our DFT code (88 atoms): 429 s on 16 vCPUs (AMD EPYC)."]}